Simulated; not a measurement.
{"formula": "Y3Ru2Ir", "space_group": "P4/mmm", "property": "electric field gradients and quadrupole couplings", "method": {"name": "r²SCAN", "program": "dft", "known_error": "These runs use's own PAW data, which differ from the ground state's."}, "notes": ["The gradients are for atoms at rest. Vzz is the tensor's principal value of largest size. A coupling is the size of eQVzz/h, for the isotope's tabulated quadrupole moment Q (Stone, IAEA, INDC(NDS)-0833, 2021). A site's number counts its element's sites in the structure's order.", "Spin–orbit coupling is left out, which can move the gradients at and beside Ir. In our tests it moved some heavy elements' by next to nothing, and Bi's in Bi₂Se₃ by over half."], "caution": "Some of these results are doubtful; see the notes after them.", "values": {"sites": {"Y1": {"Vzz_1e21_V_per_m2": 0.53, "asymmetry": 0.0}, "Y2": {"Vzz_1e21_V_per_m2": null}, "Ru": {"Vzz_1e21_V_per_m2": null}, "Ir": {"Vzz_1e21_V_per_m2": -6.1, "asymmetry": 0.0, "Vzz_axis": "along c", "isotope": "191Ir", "quadrupole_coupling_size_MHz": 120, "highest_NQR_line_MHz": 60.2}}}, "structure": {"cell": {"a": 3.4, "c": 10.178}, "sites": [["Y", "1a", 0, 0, 0], ["Y", "2g", 0, 0, 0.3309], ["Ru", "2h", 0.5, 0.5, 0.1666], ["Ir", "1d", 0.5, 0.5, 0.5]], "relaxed_in": "r²SCAN", "starting_structure": "a calculated one from the Alexandria database"}, "ground_state": {"method": "r²SCAN", "program": "dft", "energy_above_hull_meV_per_atom": 52, "magnetic_order": "none"}, "notes_on_the_results": {"notes": ["In 10²¹ V/m², Vzz comes out as −0.03 (asymmetry 0.00) at Y2 and +0.89 (asymmetry 0.00) at Ru. That isn't given as a value, since it changes much with the k-points.", "At Ir, a coarser mesh of k-points changes the gradient by 10%.", "By Löwdin's projections in the DFT code, Ir's d orbitals hold 8.13 electrons, and dxy + dx²−y² − (dxz + dyz)/2 − dz² is −0.01, with z along the axis of Vzz. These counts move charge from anions to cations, so they compare only between sites with like neighbours, and to about 0.03 electron. A positive imbalance makes Vzz more positive, but uneven p orbitals, which aren't counted, often outweigh it.", "The gradient at Ir is less sure than the known error says.", "At Y1, a coarser mesh of k-points may change the gradient by up to a quarter, or by 0.04 × 10²¹ V/m² where it is small."]}, "run_times": {"this_property": ["r²SCAN single point with electric field gradients (6 atoms, 3,380 k-points): 1.9 min on 4 vCPUs (Intel Xeon).", "r²SCAN single point with electric field gradients on a coarser k-mesh as a check (6 atoms, 1,568 k-points): 39 s on 4 vCPUs (Intel Xeon).", "r²SCAN single point (6 atoms, 726 k-points): 14 s on 4 vCPUs (AMD EPYC).", "Together these used 11 vCPU-minutes."]}}